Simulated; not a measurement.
{"formula": "Li4Y3PuSe8", "space_group": "R-3m", "property": "Bader charges", "method": {"name": "r²SCAN, with Bader's analysis of the density", "program": "our DFT code", "known_error": "In our tests on over 100 crystals, our DFT code's and VASP's mean charges of an element differed by 0.01 e in the median, and by about 0.3 e at most, in perchlorates, where our DFT code's match a calculation with all the electrons."}, "notes": ["Sites are numbered by element in the order of the structure's list, and are given only where an element's atoms differ by 0.05 e or more.", "A Bader charge is not an oxidation state: in a salt it's usually smaller, and in an alloy it also counts how the atoms share the space.", "Our own script averages the atoms' charges, and gives any maximum of the density on a bond between two like atoms of a non-metal or metalloid to those atoms.", "The values leave out spin–orbit coupling.", "The remaining notes are on the crystal's structure and ground state.", "A partly filled 5f shell has several states in r²SCAN, and a calculation can end in one that is up to 0.1 eV per atom above the lowest, with another gap and another ranking of the magnetic orders.", "r²SCAN puts the filled 5f levels of plutonium too high and the empty ones too low, so the real gap may be much wider than r²SCAN's.", "With spin–orbit coupling a gap in r²SCAN is usually too narrow, so it needn't be nearer the real one than the gap without.", "r²SCAN can choose the wrong magnetic order, or give one to a crystal that really has none."], "caution": "The crystal's structure or ground state is in some doubt; see the notes after the results.", "values": {"mean_charges_e": {"Li": 0.91, "Y": 1.96, "Pu": 1.72, "Se": -1.41}, "charges_of_unlike_sites_e": {"Se1": -1.44, "Se2": -1.39}, "mean_basin_volumes_Å3": {"Li": 4.1, "Y": 15.0, "Pu": 20.9, "Se": 36.7}}, "structure": {"cell": {"a": 8.185, "c": 19.455}, "sites": [["Li", "3a", 0, 0, 0], ["Li", "9e", 0.5, 0, 0], ["Y", "9d", 0.5, 0, 0.5], ["Pu", "3b", 0, 0, 0.5], ["Se", "6c", 0, 0, 0.2505], ["Se", "18h", 0.1641, 0.8359, 0.0824]], "relaxed_in": "r²SCAN", "starting_structure": "a calculated one from the Alexandria database"}, "ground_state": {"method": "r²SCAN", "program": "our DFT code", "energy_above_hull_meV_per_atom": 1, "magnetic_order": "antiferromagnetic", "kind_of_order_is_decided_in_this_method": false}, "notes_on_the_results": {"notes": ["The remaining notes are on the crystal's structure and ground state.", "The ground state's moments on plutonium are the spins alone, without the orbital moments that spin–orbit coupling brings. The real moments on plutonium, and their order, may be quite different, or they may vanish.", "The magnetic order is undecided, since the lowest states are too close to rank with confidence. The spins lie 8.0 Å or more apart and hardly couple, so they would be paramagnetic at all but the lowest temperatures.", "A distortion to a lower symmetry strains the crystal by up to 0.2%, which is averaged out in the structure that is given.", "The ground state's band edges weren't searched for again with spin–orbit coupling, so its gap with that may be too wide."]}, "run_times": {"this_property": ["Our DFT code, r²SCAN single point with Bader charges (32 atoms, 64 k-points, spin-polarised): 2.7 min on 16 vCPUs (Intel Xeon)."]}}